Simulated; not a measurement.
{"material": "amorphous Si₈₆Ca₈B₆ oxynitride with 79% N", "family": "silicate glasses and oxynitrides", "design": {"base": "Si", "second": "B", "second_percent": 6, "third": "Ca", "third_percent": 8, "fourth": null, "fourth_percent": 0, "nitrogen": 79}, "nominal_atomic_percent": {"B": 2.55, "Ca": 3.4, "N": 45.45, "O": 12.08, "Si": 36.52}, "method": "One cell of this glass, which learned potentials quenched from the melt and DFT then relaxed. One cell's values scatter about the glass's. Springs kept the hot anions from pairing. So fast a quench leaves more disorder than a real glass has, and the composition may really crystallise or unmix. VASP then calculated the cells in r²SCAN+rVV10 at one k-point, without spin. A cell counts as relaxed if no force is over 0.15 eV/Å. A learned potential proposes how the ions follow a strain or a field, and directions in which it slides are pinned. That can leave one cell's modulus a fifth too high. The moduli are Voigt's averages, an upper bound. Neighbours are counted within 1.32 times the cation's usual distance to its three nearest anions, and their means are over the cations. The mean bond length averages each kind of bond's median. The formation energy is from the elements' crystals and molecules, whose runs had their own cutoff and k-meshes, with no correction. The electrons' responses are plain r²SCAN's. The spectrum is of independent electrons on a finer mesh, with the empty bands raised by HSE06's shift. Tauc's line is fitted where α is 30,000 to 200,000 per cm, and no gap is given where it ends well below the cells' lowest transitions. The index is at 633 nm, from ε∞ in a finite field, with that spectrum's dispersion.", "check_against_measurements": {"summary": "Against measurements on dense films and bulk glasses of oxides and oxynitrides, this method's mean error, and its root-mean-square error in a change, were: density 1% low and 5% (45 cases); Young's modulus 18% low and 21% (29 cases); index 1% high and 3% (34 cases); dielectric constant κ 3% low and 37% (76 cases); Tauc gap 13% low and 23% (31 cases, and 1 with no value). Over amorphous materials of all sorts, they were 1% high and 2% for 50 bond lengths, and 1% high and 13% for 53 coordination numbers. No formation energy or thermal conductivity was compared.", "properties": {"density": {"bar": "met", "least_change_taken_as_resolved": "12%"}, "Young's modulus": {"bar": "missed, with an error in a change of 21% (23% among films), against a bar of 11% and 64% for predicting no change", "least_change_taken_as_resolved": "26%"}, "refractive index": {"bar": "missed, with an error in a change of 4.1% among films, against a bar of 3.5% and 19% for predicting no change", "least_change_taken_as_resolved": "7%"}, "dielectric constant κ": {"bar": "missed, with an error in a change of 37% (45% among films), against a bar of 15% and 90% for predicting no change", "least_change_taken_as_resolved": "45%"}, "Tauc gap": {"bar": "missed, with an error in a change of 23%, against a bar of 9% and 39% for predicting no change", "least_change_taken_as_resolved": "26%"}, "mean bond length": {"bar": "missed, with an error in a change of 2.7% among films, against a bar of 2% and 22% for predicting no change", "least_change_taken_as_resolved": "4%"}, "mean coordination number": {"bar": "missed, with an error in a change of 13% (15% among films), against a bar of 10% and 69% for predicting no change", "least_change_taken_as_resolved": "17%"}}}, "atoms_in_the_cell": {"B": 2, "Ca": 3, "N": 44, "O": 12, "Si": 36}, "density_g_per_cm3": 2.828, "youngs_modulus_gpa": 185.679, "mean_coordination": 4.098, "mean_bond_length_angstrom": 1.797, "formation_energy_ev_per_atom": -1.428, "bulk_modulus_gpa": 111.931, "shear_modulus_gpa": 75.879, "failures": [], "structure_from_the_learned_potential": {"cubic_cell_side_angstrom": 10.486, "positions_angstrom": {"B": [[1.744, 5.697, 3.522], [6.165, 0.935, 3.234]], "Ca": [[7.207, 8.025, 1.606], [3.313, 9.512, 2.637], [1.613, 10.288, 7.205]], "N": [[3.75, 6.925, 8.75], [2.775, 2.423, 2.372], [1.612, 10.378, 0.866], [4.34, 2.208, 5.735], [8.919, 2.342, 5.325], [8.501, 2.329, 2.159], [8.661, 5.006, 7.077], [0.033, 1.148, 8.679], [3.659, 9.718, 9.301], [7.29, 0.828, 7.26], [6.831, 0.115, 2.255], [5.299, 3.314, 1.304], [9.964, 7.554, 6.322], [2.526, 1.904, 9.724], [0.346, 9.356, 3.174], [5.735, 8.573, 7.332], [2.752, 8.355, 6.618], [9.582, 0.419, 1.057], [6.593, 2.122, 3.983], [1.502, 5.48, 0.314], [6.778, 5.723, 2.158], [7.831, 1.014, 10.005], [3.212, 8.011, 0.668], [2.381, 0.252, 4.714], [3.945, 0.807, 0.94], [9.921, 6.454, 9.099], [6.04, 5.847, 8.012], [10.356, 8.165, 0.954], [7.845, 9.723, 5.501], [6.056, 7.953, 10.023], [1.608, 6.89, 2.671], [1.333, 8.441, 9.074], [4.716, 0.862, 3.352], [10.194, 10.406, 5.662], [0.643, 2.772, 0.965], [6.712, 3.766, 6.19], [1.125, 4.502, 3.006], [8.455, 4.396, 4.034], [3.804, 4.713, 6.675], [6.953, 3.449, 9.022], [4.93, 4.464, 4.048], [4.912, 9.943, 5.564], [5.258, 1.73, 9.209], [9.038, 7.066, 3.148]], "O": [[1.61, 5.968, 7.874], [9.449, 4.96, 1.504], [3.955, 5.706, 1.817], [7.99, 7.557, 7.99], [4.305, 4.337, 9.405], [2.006, 3.217, 5.052], [0.558, 3.85, 8.881], [2.549, 5.762, 4.59], [9.309, 9.289, 9.375], [4.724, 7.042, 5.299], [2.081, 2.329, 7.32], [0.454, 1.637, 3.368]], "Si": [[3.993, 0.736, 4.909], [2.323, 7.45, 7.933], [9.199, 6.598, 7.489], [5.623, 3.156, 5.03], [7.838, 0.951, 1.257], [7.048, 4.531, 7.696], [8.361, 4.031, 5.703], [8.598, 0.803, 6.009], [10.272, 8.003, 9.725], [1.197, 2.362, 8.737], [8.164, 2.728, 3.756], [0.79, 0.109, 4.311], [9.309, 8.873, 5.681], [0.022, 7.61, 2.635], [0.511, 4.482, 1.379], [4.063, 5.561, 5.125], [2.306, 9.225, 10.251], [4.391, 1.976, 2.043], [2.614, 6.48, 1.264], [4.423, 8.126, 9.817], [0.207, 9.718, 1.517], [4.399, 5.433, 8.192], [3.956, 0.854, 9.752], [8.377, 5.545, 2.722], [4.38, 8.403, 6.235], [10.072, 1.897, 1.86], [3.052, 3.166, 6.315], [1.703, 2.989, 3.518], [6.414, 9.904, 6.494], [2.214, 1.646, 0.89], [6.461, 7.473, 8.432], [5.437, 3.312, 9.98], [5.343, 4.863, 2.315], [6.893, 1.697, 8.73], [0.817, 5.41, 9.185], [9.414, 0.417, 9.65]]}}, "structure_relaxed_by_dft": {"cubic_cell_side_angstrom": 10.481, "positions_angstrom": {"B": [[1.749, 5.702, 3.523], [6.172, 0.912, 3.247]], "Ca": [[7.153, 8.017, 1.638], [3.3, 9.554, 2.601], [1.635, 10.286, 7.189]], "N": [[3.75, 6.932, 8.727], [2.756, 2.394, 2.369], [1.613, 10.372, 0.862], [4.338, 2.204, 5.747], [8.928, 2.34, 5.337], [8.483, 2.307, 2.172], [8.668, 5.009, 7.076], [10.479, 1.152, 8.625], [3.656, 9.711, 9.283], [7.283, 0.834, 7.268], [6.83, 0.081, 2.264], [5.295, 3.312, 1.312], [9.993, 7.541, 6.319], [2.497, 1.891, 9.699], [0.339, 9.364, 3.164], [5.74, 8.567, 7.334], [2.756, 8.346, 6.605], [9.581, 0.432, 1.032], [6.605, 2.09, 4.013], [1.504, 5.486, 0.316], [6.77, 5.722, 2.165], [7.808, 1.006, 10.004], [3.215, 8.008, 0.657], [2.381, 0.256, 4.705], [3.947, 0.815, 0.921], [9.92, 6.453, 9.1], [6.042, 5.847, 8.015], [10.356, 8.175, 0.949], [7.846, 9.715, 5.527], [6.058, 7.942, 10.019], [1.608, 6.893, 2.671], [1.325, 8.441, 9.054], [4.715, 0.866, 3.346], [10.191, 10.392, 5.659], [0.641, 2.779, 0.958], [6.723, 3.758, 6.202], [1.128, 4.505, 3.003], [8.463, 4.386, 4.036], [3.805, 4.712, 6.676], [6.948, 3.453, 9.027], [4.937, 4.448, 4.055], [4.914, 9.948, 5.578], [5.245, 1.744, 9.201], [9.031, 7.064, 3.138]], "O": [[1.606, 5.958, 7.866], [9.435, 4.945, 1.51], [3.959, 5.709, 1.833], [7.997, 7.55, 7.969], [4.302, 4.346, 9.412], [2.006, 3.212, 5.042], [0.547, 3.85, 8.878], [2.561, 5.767, 4.588], [9.299, 9.29, 9.352], [4.748, 7.033, 5.3], [2.06, 2.333, 7.303], [0.44, 1.635, 3.359]], "Si": [[3.996, 0.735, 4.905], [2.313, 7.443, 7.916], [9.217, 6.595, 7.483], [5.635, 3.139, 5.046], [7.829, 0.934, 1.261], [7.058, 4.537, 7.703], [8.375, 4.027, 5.709], [8.61, 0.803, 6.037], [10.258, 8.004, 9.717], [1.172, 2.358, 8.717], [8.167, 2.714, 3.773], [0.786, 0.105, 4.31], [9.307, 8.858, 5.69], [0.023, 7.613, 2.63], [0.51, 4.484, 1.38], [4.071, 5.552, 5.127], [2.298, 9.218, 10.236], [4.378, 1.977, 2.037], [2.619, 6.483, 1.272], [4.425, 8.128, 9.802], [0.202, 9.728, 1.51], [4.398, 5.436, 8.188], [3.943, 0.86, 9.728], [8.373, 5.541, 2.73], [4.387, 8.396, 6.232], [10.055, 1.913, 1.845], [3.046, 3.167, 6.309], [1.694, 2.99, 3.51], [6.413, 9.901, 6.506], [2.204, 1.64, 0.877], [6.473, 7.469, 8.427], [5.436, 3.323, 9.987], [5.34, 4.854, 2.327], [6.881, 1.704, 8.732], [0.815, 5.409, 9.186], [9.391, 0.42, 9.625]]}}, "run_times": ["melt and quench on the learned potential PET-MAD-S 1.6 (with VASP's single points, to correct its pressure), 6 runs (97 to 101 atoms): 5,978 to 6,416 s each on 4 vCPUs (AMD EPYC).", "r²SCAN+rVV10 relaxation in VASP, 6 runs (97 to 101 atoms): 273 to 536 s each on 16 vCPUs (AMD EPYC, Intel Xeon).", "r²SCAN response to a field in VASP, 4 runs (99 to 101 atoms): 487 to 1,328 s each on 16 vCPUs (AMD EPYC, Intel Xeon).", "r²SCAN+rVV10 force constants in VASP, 4 runs (99 to 101 atoms): 453 to 525 s each on 16 vCPUs (AMD EPYC, Intel Xeon).", "r²SCAN+rVV10 elastic constants in VASP, 6 runs (97 to 101 atoms): 469 to 1,109 s each on 16 vCPUs (AMD EPYC, Intel Xeon).", "HSE06 levels in VASP, 4 runs (99 to 101 atoms): 77 to 128 s each on 16 vCPUs (AMD EPYC, Intel Xeon).", "r²SCAN optical spectrum in VASP, 4 runs (99 to 101 atoms): 445 to 676 s each on 16 vCPUs (AMD EPYC, Intel Xeon)."]}